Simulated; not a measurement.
{"series": "Ru on As's site in different crystals", "what_changes": "the host, in order of its band gap", "about": "These values are gathered from the members' own records, and the series may have further members that aren't given here. A pair of members is compared in the methods that have both. The methods disagree on it if two put it in opposite orders, each by more than any stated margin, and it's otherwise too close to tell if one is within that margin. Signs are counted likewise. A percentage is null where the mean size is within the margin. Agreement between methods doesn't show that they're right.", "quantities": [{"quantity": "the acceptor level, at which it turns negative, in eV above the valence-band top", "methods_and_checks": ["Each member is one guest atom in a supercell at one k-point, corrected for the cell's size, and usually by a larger cell in r²SCAN, which in narrow gaps has four. With VASP its structures were searched for in PBEsol and relaxed in r²SCAN, with rVV10 where that is named. The hybrids HSE06 and DD-RSH-CAM, in our DFT code, start mainly from those and from each other's, and r²SCAN's levels are set against HSE06's band edges, so the three aren't independent. Spin–orbit coupling is left out. Where an element has several sites, members may be on different ones. A value that isn't settled is left out, and the members' own records have further doubts. On 104 measured levels r²SCAN was 14% of the gap off on average, which passed our mark. It missed on 3d metals on a site and in Ge. On 105 measured levels HSE06 was 13% of the gap off on average, which passed our mark. It missed on 3d metals on a site, on interstitials and in Ge. On 98 measured levels DD-RSH-CAM was 16% of the gap off on average, which passed our mark. It missed on 3d metals on a site, on interstitials, in Ge, on single acceptors, on interstitial hydrogen and on 3d metals. The tests of the method as it's run here weren't blind: the calculation, and our rules for which values count, were refined after results on those cases had been seen, though nothing was fitted to them. In earlier blind tests against measurement, all three passed our mark on hydrogen and missed it on single donors, and r²SCAN passed it on 3d metals and missed it on single acceptors. A level in the gap is never negative, so the tally of signs says nothing here."], "members": [{"member": "As2Te3 (C2/m)", "r²SCAN+rVV10": 0.35, "HSE06": 0.28, "DD-RSH-CAM": 0.23}, {"member": "As2Se3 (C2/m)", "r²SCAN+rVV10": 0.65, "HSE06": 0.63, "DD-RSH-CAM": 0.57}], "agreement": {"margin": 0.05, "all methods": {"on_each_member's_sign": {"agree": 2, "disagree": 0}, "on_each_pair's_order": {"agree": 1, "disagree": 0}}, "HSE06 against r²SCAN+rVV10": {"on_each_member's_sign": {"agree": 2, "disagree": 0}, "on_each_pair's_order": {"agree": 1, "disagree": 0}, "mean_difference": -0.045, "mean_absolute_difference_as_percent_of_the_mean_size": 9.0, "mean_absolute_difference_in_changes_between_members_as_percent_of_their_mean_size": 16.7}, "DD-RSH-CAM against r²SCAN+rVV10": {"on_each_member's_sign": {"agree": 2, "disagree": 0}, "on_each_pair's_order": {"agree": 1, "disagree": 0}, "mean_difference": -0.1, "mean_absolute_difference_as_percent_of_the_mean_size": 20.0, "mean_absolute_difference_in_changes_between_members_as_percent_of_their_mean_size": 13.3}}}]}